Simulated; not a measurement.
{"formula": "HoAgPb", "space_group": "P6_3mc", "property": "Bader charges", "method": {"name": "r²SCAN, with Bader's analysis of the density", "program": "our DFT code", "known_error": "In our tests on ten compounds of lanthanides with 4f in the core, our DFT code's charge on the lanthanide was 0.03 to 0.08 e higher than VASP's, and no other element's differed by more."}, "notes": ["A Bader charge is not an oxidation state: in a salt it's usually smaller, and in an alloy it also counts how the atoms share the space.", "Our own script averages the atoms' charges, and gives any maximum of the density on a bond between two like atoms of a non-metal or metalloid to those atoms.", "Electrons between the atoms, as in an electride, count as an atom's unless the density has a maximum there.", "The values leave out spin–orbit coupling.", "The remaining notes are on the crystal's structure and ground state.", "Ho is calculated as trivalent, with its 4f electrons held in the core, so their moment and levels are left out. Its PAW file is pslibrary's, regenerated with an added f projector that was set by agreement with VASP.", "The ground state's values with spin–orbit coupling are our DFT code's without it, plus the changes that VASP finds in r²SCAN, since our DFT code can't add it with our PAW files that hold 4f electrons in the core."], "caution": "The crystal's structure or ground state is in some doubt; see the notes after the results.", "values": {"mean_charges_e": {"Ho": 1.56, "Ag": -0.69, "Pb": -0.87}, "mean_basin_volumes_Å3": {"Ho": 18.4, "Ag": 23.6, "Pb": 31.1}}, "structure": {"cell": {"a": 4.753, "c": 7.481}, "sites": [["Ho", "2a", 0, 0, 0], ["Ag", "2b", "1/3", "2/3", 0.1788], ["Pb", "2b", "1/3", "2/3", 0.7802]], "relaxed_in": "r²SCAN", "starting_structure": "a calculated one from the Materials Project"}, "ground_state": {"method": "r²SCAN", "program": "our DFT code", "energy_above_hull_meV_per_atom": 0, "magnetic_order_without_4f_moments": "none"}, "notes_on_the_results": {"notes": ["The remaining notes are on the crystal's structure and ground state.", "Learned potentials relaxed some other structures of this formula and put them higher, and DFT didn't calculate them, so one may still be lower."]}, "run_times": {"this_property": ["Our DFT code, r²SCAN single point with Bader charges (6 atoms, 847 k-points): 25 s on 4 vCPUs (AMD EPYC)."]}}